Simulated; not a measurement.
{"formula": "Cr3C", "space_group": "Pnma", "property": "dilute substitutional solute", "of": {"solute": "Al"}, "method": {"name": "r²SCAN supercell, relaxed in a fixed cell and corrected for its strain", "program": "dft", "known_error": "In pure non-magnetic metals, plain r²SCAN missed 22 measured heats of solution by 0.13 eV on average and up to 0.5, 32 changes of volume by 0.6 Å³ and up to 3.8, with transition metals' the worst, and 18 bindings with a vacancy by 0.07 eV and up to 0.2, and all three heats at saturation were 0.3 to 0.7 eV too high; no compound was checked; no magnet was checked in this functional."}, "notes": ["One atom of Al took the place of one of Cr or C in a ferrimagnetic supercell of 96 atoms that repeats every 9.5 Å, and the atoms were relaxed in the fixed cell. Each of three unlike sites was calculated.", "An element's sites are numbered in the order in which the structure lists them.", "The remaining notes are on the crystal's structure and ground state.", "r²SCAN puts the magnetic metals Cr, Fe and Co too low in energy beside many of their compounds, so one that has been made can seem unstable, most of all where that element is among its competing phases.", "r²SCAN can give a metal moments that are too large, or that the real one lacks, and can choose the wrong order."], "structure": {"cell": {"a": 5.195, "b": 6.581, "c": 4.56}, "sites": [["Cr", "4c", 0.0272, 0.25, 0.1538], ["Cr", "8d", 0.1764, 0.0571, 0.6594], ["C", "4c", 0.3744, 0.25, 0.9326]], "relaxed_in": "r²SCAN", "starting_structure": "a calculated one from the Materials Project"}, "values": {"replaces": "Cr", "site": ["Cr", "4c", 0.0272, 0.25, 0.1538], "heat_of_solution_from_its_element_eV": -0.05, "chemical_potential_of_the_replaced_atom_for_that_heat_from_its_element_eV": 0.0, "heat_of_solution_at_saturation_eV": 0.51, "change_of_volume_Å3_per_solute_atom": 1.4}, "ground_state": {"method": "r²SCAN", "program": "dft", "energy_above_hull_meV_per_atom": 113, "magnetic_order": "ferrimagnetic"}, "notes_on_the_results": {"notes": ["Its heat of solution on Cr1 is −0.05 eV, counted from fcc Al (space group Fm-3m), so dissolving it gives off heat. By these energies the host lies above a mixture of other phases, and so can't grow in equilibrium. The conditions that those would set stand in for its growth, with a chemical potential, counted from the element at 0 K, of 0.00 eV for Cr. The heat would be 0.10 eV on Cr2 and 3.36 eV on C. At saturation the heat on Cr1 is 0.51 eV, with chemical potentials, counted from the elements at 0 K, of −0.57 eV for Al and 0.00 eV for Cr, in equilibrium with elemental Cr and solid Cr₄Al from Alexandria. That heat depends on how stable solid Cr₄Al really is, for which only a predicted structure was used. The higher the heat at saturation, the less dissolves. The host lies 113 meV per atom above its competing phases of other formulas, and is taken as level with them for the chemical potentials, which is a convention: setting them by the host and some of those phases could move a heat by many times that much.", "With the Al on Cr1, relaxing moves the nearest atoms: 2 C by 0.03 Å outwards; 2 Cr by 0.04 Å outwards. The Al ends 0.04 Å off the site, and as nearest neighbours has 2 C at 2.08 to 2.11 Å and 2 Cr at 2.49 Å. By the cell's stress and the host's bulk modulus, each atom of Al would swell the crystal by 1.4 Å³, or 14% of a mean atom's volume. The Al itself has next to no moment. The cell has a net moment of 1.39 μB.", "On Cr2 the Al would change the volume by +3.9 Å³, and has 3 C at 2.09 to 2.41 Å and 3 Cr at 2.49 to 2.52 Å. On C it would change the volume by +14.6 Å³, and has 9 Cr at 2.26 to 2.60 Å.", "No site between the atoms was calculated. Each cell was relaxed again after the Al had been pushed 0.3 Å off its place, so that no symmetry could hold it. That gained no more than 0.02 eV. A lower form may still have been missed. Zero-point motion and the entropy of vibrations are left out."]}, "run_times": {"this_property": ["Choice of a supercell: 2 s on 16 vCPUs (AMD EPYC).", "r²SCAN single point (16 atoms, 1,050 k-points, spin-polarised): 3.1 min on 16 vCPUs (AMD EPYC).", "r²SCAN single point, 4 runs (spin-polarised): from 2.5 min (16 atoms, 1,050 k-points) to 15 min (96 atoms, 175 k-points) on 16 vCPUs (AMD EPYC), summing to 34 min.", "r²SCAN single point (96 atoms, 175 k-points, spin-polarised): 20 min on 32 vCPUs (Intel Xeon).", "r²SCAN relaxation in a fixed cell, 9 runs (96 atoms, 18 k-points, spin-polarised): from 3.5 min (5 steps) to 7.8 min (6 steps) on 16 vCPUs (AMD EPYC), summing to 50 min.", "Together these used 34 vCPU-hours.", "Its runs, timed or not, include those on the perfect crystal, but not any shared ones behind its elements' energies and its competing phases."]}}